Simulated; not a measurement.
{"formula": "Ca2Cu3AgAl4", "space_group": "P-4m2", "property": "electric field gradients and quadrupole couplings", "method": {"name": "r²SCAN", "program": "dft", "known_error": "In our tests on 74 crystals, 83 quadrupole couplings of various elements lay typically 10% from the measured ones, and within 25% four times in five, though small ones can be far off."}, "caution": "Some of these results are doubtful; see the notes after them.", "structure": {"cell": {"a": 4.18, "c": 10.543}, "sites": [["Ca", "2g", 0, 0.5, 0.2565], ["Cu", "1a", 0, 0, 0], ["Cu", "2g", 0, 0.5, 0.6297], ["Ag", "1b", 0.5, 0.5, 0], ["Al", "1c", 0.5, 0.5, 0.5], ["Al", "1d", 0, 0, 0.5], ["Al", "2g", 0, 0.5, 0.862]], "relaxed_in": "r²SCAN", "starting_structure": "a calculated one from the Alexandria database"}, "values": {"sites": null}, "ground_state": {"method": "r²SCAN", "program": "dft", "energy_above_hull_meV_per_atom": 86, "magnetic_order": "none"}, "notes_on_the_results": {"notes": ["The gradients are for atoms at rest. Vzz is the tensor's principal value of largest size, in 10²¹ V/m², and η its asymmetry. C_Q is the size of eQVzz/h, for ⁶³Cu, which has spin 3/2 and Q = −220 mb (Stone, IAEA, INDC(NDS)-0833, 2021). A site's number counts its element's sites in the structure's order. None is given as a value, since a gradient at Cu didn't settle.", "The gradient at Cu1 didn't settle, since its Vzz of about −0.50 changes by 0.13 on a coarser mesh of k-points.", "The gradient at Cu2 didn't settle, since its Vzz of about +0.47 changes by 0.12 on a coarser mesh of k-points.", "Vzz at other sites: Ca +1.03, Ag −0.51, Al1 −0.30, Al2 −0.30, Al3 −0.58. Vzz at Ag is unsure, since it changes much with the k-points.", "At another element's site that isn't called unsure, a coarser mesh of k-points may change the gradient by up to a quarter, or by 0.04 × 10²¹ V/m² where it is small."]}, "run_times": {"this_property": ["r²SCAN single point with electric field gradients (10 atoms, 2,250 k-points): 23 s on 16 vCPUs (AMD EPYC).", "r²SCAN single point with electric field gradients (10 atoms, 968 k-points): 45 s on 4 vCPUs (AMD EPYC).", "Together these used 9.1 vCPU-minutes."]}}